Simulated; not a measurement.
{"step": "SiHCl2* → SiHCl* + Cl*", "face": "C54-TiSi₂(131)", "about": "Part of a network of reactions for the thermal atomic layer deposition of TiSi2 on itself. The slab was cut from the crystal at rev-vdW-DF2's lattice (a = 4.805, b = 8.267, c = 8.541 Å), and is 7.5 Å thick, with its lowest 50% of atoms held and Si and Ti outermost. In rev-vdW-DF2 its surface energy is 10% above that of the lowest face that was tried, (111), at chemical potentials midway between those of the film's equilibria with its two neighbouring solids. In rev-vdW-DF2's tests of this slab with Cl, CO and an adatom, a finer k-mesh than the energies' moved an energy of adsorption by up to 0.01 eV (0.8%), a wider cell (where the site was the same) by 0.008 eV (0.5%), and more held layers by 0.01 eV (0.7%), where the percentages are of those energies' mean size. By rev-vdW-DF2's static energies this ending would take up more Si even at the film's Si-poor limit, so a lone fragment here binds to a face that would probably be partly covered. The film is taken to be this form of the crystal, though it may grow in another, or be amorphous.", "method": "Plane-wave PAW DFT in our DFT code. rev-vdW-DF2 made the structures and vibrations, from starts that learned potentials proposed, and r²SCAN+rVV10, optB88-vdW and RPBE are single points on those structures. optB88-vdW is close kin to rev-vdW-DF2, so their agreement shows little, and RPBE has no dispersion, so it binds large fragments too weakly. A star marks what is adsorbed. Each fragment is alone in its cell on a clean face, where a film that grows is crowded and rough. Energies are electronic, with no zero-point energy unless they say so. The slab is Ti24Si48, with its lowest 36 atoms held, in a cell of 1.11 nm² by 25 Å, with a dipole correction. Its k-mesh is 2×2 shifted for structures and 3×3 shifted for energies, which are extrapolated from a Gaussian smearing of 0.2 eV. Each energy had a search for lower electronic states. rev-vdW-DF2's also tested for a magnet, and the other methods have spin only where it found one. Wavenumbers are with the slab held still, so by the reduced mass the stretch of a bond to one of its atoms is too low, by up to about half where that atom is much the lighter. Reactants and products are each at their lowest found, and apart, from runs that aren't among those timed here. Atoms count as bonded within 1.22 times the sum of their covalent radii plus 0.1 Å, and hollows of different stacking aren't told apart.", "search": "The learned potential PET-MAD began 18 scans and 40 guesses with the bonds half made, and refined the lowest, which it also tried at 24 other places. Another learned potential climbed from 32 copies of the lowest tops. DFT tried 3 of the lowest paths, and a lower one may exist. Moves between sites and conformers are taken to be faster than the step. One calculator jumped between all these structures, which is the likely cause of any warning on its trajectory's energy.", "known_errors": ["Against 15 barriers of small molecules on Ru, Rh, Ir and NiAl, derived from measurements (three are those of functionals that match molecular beams, one of them RPBE), the mean absolute error was 0.41 eV (46% of the mean size) in rev-vdW-DF2, 0.50 (55%) in r²SCAN+rVV10, 0.35 (39%) in optB88-vdW and 0.16 (18%) in RPBE. On average rev-vdW-DF2 put the 7 from the gas 0.56 eV (77%) too low, the 5 splittings on the surface 0.29 eV (31%) too low and the 3 recombinations 0.28 eV (22%) too high. In rev-vdW-DF2, 29 differences between them of over 0.2 eV (0.87 on average) were 58% off, and 86% had the right sign. So rev-vdW-DF2 missed our pass mark (0.2 eV and 25%, with differences under 50% off and 85% right in sign). RPBE met it. Trends between faces are barely tested. No measured case had a halogen, a precursor or a large ligand, or was on Mo or a silicide.", "A random 162 steps were searched again on PET-MAD alone, about three times as hard and from another seed. In rev-vdW-DF2 its top was over 0.1 eV lower (about 14% of a typical barrier) in 24, and that much higher in 11. Only 10 of the lower ones were converged saddles that lead to the products, and those were at most 0.5 eV lower.", "As a test of the program alone, VASP made r²SCAN+rVV10 single points on the same structures for 1099 steps of smaller fragments without spin. Its barriers differed from our DFT code's by a mean 0.004 eV (0.6% of their mean size), and by at most 0.03."], "outcome": "On the lowest proposed path DFT found no saddle, and its start relaxed straight to the products. The top is no stationary point: DFT relaxed it with its reacting coordinates held where PET-MAD's path was highest, and with springs on any other bond within the adsorbate that was about to part.", "top_above_the_reactants_eV": {"rev-vdW-DF2": -0.05, "r²SCAN+rVV10": -0.23, "optB88-vdW": -0.01, "RPBE": -0.17, "range": "0.22 eV, 191% of their mean size (0.22 eV without RPBE)"}, "reaction_energy_eV": {"rev-vdW-DF2": -0.87, "r²SCAN+rVV10": -1.06, "optB88-vdW": -0.85, "RPBE": -0.94, "range": "0.21 eV, 23% of their mean size (0.21 eV without RPBE)", "signs": "agree"}, "rates": {"about": "By transition-state theory, at kT/h over the highest in free energy of the top and the two sides, with no tunnelling, diffusion or count of equivalent paths. Where two fragments meet, a constant is per site, and is to be multiplied by both coverages. The adsorbate's atoms vibrate harmonically on a rigid slab, with imaginary modes and those under 50 cm⁻¹ raised to that, which understates the entropy of what is loosely bound.", "°C": [200, 300, 400], "forward": {"rev-vdW-DF2_zero_point_change_to_the_top_eV": -0.01, "rev-vdW-DF2_prefactor_over_the_top_at_300_°C_per_s": "1.5e+12", "log10_rate_constant_per_s": {"rev-vdW-DF2": [12.9, 12.7, 12.6], "r²SCAN+rVV10": [13.0, 13.1, 13.1], "optB88-vdW": [12.4, 12.4, 12.3], "RPBE": [13.0, 13.1, 13.1], "range": [0.6, 0.7, 0.8], "range_without_RPBE": [0.6, 0.7, 0.8]}}, "backward": {"rev-vdW-DF2_zero_point_change_to_the_top_eV": 0.02, "rev-vdW-DF2_prefactor_over_the_top_at_300_°C_per_s": "8.4e+11", "log10_rate_constant_per_s": {"rev-vdW-DF2": [3.1, 4.6, 5.7], "r²SCAN+rVV10": [1.2, 3.3, 4.8], "optB88-vdW": [2.8, 4.3, 5.5], "RPBE": [2.4, 4.3, 5.6], "range": [1.9, 1.3, 0.9], "range_without_RPBE": [1.9, 1.3, 0.9]}}}, "in_rev-vdW-DF2": {"apart": {"SiHCl2*": "Cl to 1 Ti (×2); Si to 2 Si and 2 Ti", "Cl*": "Cl to 1 Ti", "SiHCl*": "Si to 3 Si and 2 Ti; Cl to 1 Ti"}, "along_the_path": {"top": {"eV_against_the_top_on_the_structures_mesh": 0.0, "parting_Cl1–Si2_Å": 2.4, "bonded": "Cl to 1 Ti; Si to 3 Si and 2 Ti; H to 1 Ti"}, "after": {"eV_against_the_top_on_the_structures_mesh": -0.23, "parting_Cl1–Si2_Å": 3.57, "bonded": "Cl to 1 Ti; Si to 3 Si and 2 Ti; H to 1 Ti"}}, "at_the_top": {"bonds_to_the_slab_Å": {"Cl1–Ti(s)": [2.41], "Si2–Si(s)": [2.47, 2.51, 2.54], "Si2–Ti(s)": [2.66, 2.99], "H3–Ti(s)": [1.92]}, "own_bonds_Å": {"Cl1–Si2": 2.4, "Si2–H3": 1.65, "Si2–Cl4": 2.12}, "bader_charge_e": -0.66, "bader_charges_e": {"Cl1": -0.65, "Si2": 1.32, "H3": -0.6, "Cl4": -0.72}, "work_function_eV": {"clean": 4.38, "with_it": 4.99}, "d_band_centre_of_the_bonded_atoms_when_clean_eV": 0.95, "largest_move_of_a_slab_atom_Å": 0.17, "wavenumbers_cm-1": "55 73 84 135 177 203 256 293 462 602 1210 1323", "structure_Å": "Cl1 0.00 0.00 2.33; Si2 -2.12 -0.21 1.22; H3 -2.35 -1.77 1.69; Cl4 -3.15 0.53 2.91; Ti(s) 0.49 0.70 0.08; Si(s) -0.91 -1.27 -0.75; Si(s) -3.85 -0.05 -0.60; Si(s) -2.08 1.90 -0.09; Ti(s) -3.05 -2.38 0.02"}}, "notes": ["Another path has a saddle in rev-vdW-DF2, at +0.23 eV from this top.", "In rev-vdW-DF2, r²SCAN+rVV10, RPBE the top lies below the reactants or the products, so the barrier is only the rise to the higher of those."], "run_times": ["a search for a fragment's poses with the learned potential PET-MAD (76 atoms): 357 s on 16 vCPUs (Intel Xeon).", "a search for a step's saddles with the learned potential PET-MAD (76 atoms): 766 s on 16 vCPUs (AMD EPYC).", "rev-vdW-DF2 search for a saddle and its ends in our DFT code, with the learned potential PET-MAD choosing the steps, 2 runs (76 atoms): 195 to 675 s each on 16 vCPUs (AMD EPYC, Intel Xeon).", "rev-vdW-DF2 relaxation of a slab in our DFT code (72 atoms): 31 s on 16 vCPUs (AMD EPYC).", "rev-vdW-DF2 single point on a slab in our DFT code, with a search for lower electronic states, 3 runs (72 to 76 atoms): 14 to 408 s each on 16 vCPUs (AMD EPYC, Intel Xeon).", "r²SCAN+rVV10 single point on a slab in our DFT code, with a search for lower electronic states, 2 runs (72 to 76 atoms): 104 to 242 s each on 16 vCPUs (AMD EPYC).", "optB88-vdW single point on a slab in our DFT code, with a search for lower electronic states, 2 runs (72 to 76 atoms): 31 to 44 s each on 16 vCPUs (AMD EPYC, Intel Xeon).", "RPBE single point on a slab in our DFT code, with a search for lower electronic states, 2 runs (72 to 76 atoms): 28 to 40 s each on 16 vCPUs (AMD EPYC, Intel Xeon).", "searches for saddles and their ends with a learned potential, and not DFT (76 atoms): 25 s on one shared H100.", "rev-vdW-DF2 force constants of an adsorbate by finite differences in our DFT code (76 atoms): 444 s on 16 vCPUs (Intel Xeon)."]}